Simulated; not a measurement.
{"formula": "Cs2NaSbCl6", "space_group": "Fm-3m", "property": "Mössbauer parameters", "of": {"nucleus": "121Sb"}, "method": {"name": "r²SCAN+rVV10", "program": "dft", "known_error": "In our tests its isomer shifts missed 16 measured ones by 0.5 mm/s on average, and its quadrupole couplings missed 83 measured ones of various elements, three of them Sb's, by 10% in the median."}, "notes": ["The parameters are for atoms at rest. Velocities are for the γ ray of 37.13 keV.", "The isomer shift is against InSb, from the density at the nucleus by a straight line that is fitted to the measured shifts of 16 sites. In our tests that line put InSb itself at +0.47 mm/s, and not at zero. How well it ranks similar crystals hasn't been tested.", "The values leave out spin–orbit coupling.", "The remaining notes are on the crystal's structure and ground state.", "The gap of a halide in r²SCAN+rVV10 is typically 25 to 35% too narrow, by our tests."], "values": {"sites": {"Sb": {"isomer_shift_mm_per_s": -10.98, "quadrupole_coupling_mm_per_s": 0}}}, "structure": {"cell": {"a": 10.676}, "sites": [["Cs", "8c", 0.25, 0.25, 0.25], ["Na", "4a", 0, 0, 0], ["Sb", "4b", 0.5, 0.5, 0.5], ["Cl", "24e", 0.2529, 0, 0]], "relaxed_in": "r²SCAN+rVV10", "starting_structure": "a calculated one from the Materials Project"}, "ground_state": {"method": "r²SCAN+rVV10", "program": "dft", "energy_above_hull_meV_per_atom": 0, "magnetic_order": "none"}, "notes_on_the_results": {"notes": ["By Löwdin's projections, Sb's valence shell holds 1.96 s and 1.89 p electrons. These counts move charge from anions to cations, so they compare only between sites with like neighbours, and to about 0.03 electron. In a few test crystals an s electron was worth about −19 mm/s of shift, and a p electron +1."]}, "run_times": {"this_property": ["r²SCAN+rVV10 single point with electric field gradients (10 atoms, 5×5×5 k-mesh): 18 s on 4 vCPUs (Intel Xeon).", "r²SCAN+rVV10 single point (10 atoms, 5×5×5 k-mesh): 12 s on 4 vCPUs (Intel Xeon).", "Together these used 2.0 vCPU-minutes."]}}